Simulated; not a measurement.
{"formula": "KCuF3", "space_group": "I4/mcm", "property": "lattice thermal conductivity", "of": {"temperature_K": 300}, "method": {"name": "the phonons' Boltzmann equation with three-phonon, four-phonon and isotope scattering but none by spins, and wave-like tunnelling between branches, on forces from r²SCAN", "program": "The DFT code, phono3py 4.13 and FourPhonon 1.3, with our own scripts for the force constants", "known_error": "In our test of r²SCAN near 300 K on 7 crystals with such strongly damped phonons, it was typically a factor of 1.4 from the measured value, and mostly too low. None of those was a metal or a magnet, or held hydrogen."}, "notes": ["The conductivity is a mean over directions, for the perfect lattice as it is at 0 K, whether or not that survives to this temperature.", "The force constants were fitted to the forces in 44 randomly displaced supercells, with Born charges found by perturbation theory with PBEsol+U, on the crystal as relaxed in that, with a U of 7 eV on Cu.", "The forces are those of the antiferromagnetic state that was calculated, at 0 K. Heat that the spins carry is left out, and so is their scattering of phonons. That scattering would lower the lattice's part, above all where the spins are disordered. In our test at 300 K, MnF₂, MnO and MnTe, and NiO and Fe₂O₃ with a U, came out at 0.7 to 1.4 times their measured conductivities, but Cr₂O₃ at 3.4 times.", "The strongest bonds set the cubic forces' share, which says little of a loosely held atom.", "The carriers' medians are weighted by the heat that each mode carries, and that of the free path needn't be the product of the other two. These medians follow whichever modes still carry the heat, so more scattering can raise them.", "Branches are counted from the lowest at each wavevector.", "The phonons' mesh has 1,134 wavevectors, and a listed mode's share of the heat is that of all its equivalent wavevectors together. The modes nearest Γ also stand for the longer waves that the mesh misses, so their shares, and those of the lowest frequencies, depend on the mesh. The four-phonon rates are sampled at random, so the lifetime and share of a mode that is scattered mostly that way can be far off.", "Tunnelling between branches is in the conductivity, and is left out of the shares of the heat and of the medians.", "An element's sites are numbered in the order in which the structure lists them.", "The heat capacity and the diffusivity too are the vibrations' alone.", "Wavevectors q are in the reciprocal axes of the conventional cell.", "The remaining notes are on the crystal's structure and ground state.", "r²SCAN can choose the wrong magnetic order, or give one to a crystal that really has none."], "caution": "Some of these results are doubtful; see the notes after them.", "structure": {"cell": {"a": 5.828, "c": 7.812}, "sites": [["K", "4a", 0, 0, 0.25], ["Cu", "4d", 0, 0.5, 0], ["F", "4b", 0, 0.5, 0.25], ["F", "8h", 0.2287, 0.7287, 0]], "relaxed_in": "r²SCAN", "starting_structure": "a measured one from the Crystallography Open Database"}, "values": {"conductivity_W_per_m_K": 2.0, "conductivity_by_axis_W_per_m_K": {"a": 1.7, "b": 1.7, "c": 2.6}, "isotopically_pure_conductivity_W_per_m_K": 2.0, "conductivity_in_100_nm_grains_W_per_m_K": 1.9, "conductivity_by_axis_within_one_100_nm_grain_W_per_m_K": {"a": 1.6, "b": 1.6, "c": 2.4}, "frequency_below_which_heat_is_carried_in_100_nm_grains_cm-1": {"50%": 82, "90%": 315}, "percent_of_heat_by_the_lowest_three_branches_in_100_nm_grains": 56, "lattice_thermal_diffusivity_mm2_per_s": 0.73, "isochoric_heat_capacity_MJ_per_m3_K": 2.79, "heat_carriers": {"median_free_path_nm": 4.1, "median_speed_km_per_s": 2.5, "median_lifetime_ps": 1.5, "percent_of_heat_capacity_that_carries_half_the_heat": 2.8}, "frequency_below_which_heat_is_carried_cm-1": {"50%": 77, "90%": 300}, "percent_of_heat_by_frequency_cm-1": {"0 to 50": 30, "50 to 100": 36, "100 to 150": 13, "150 to 200": 5, "200 to 250": 2, "250 to 300": 4, "300 to 350": 3, "350 to 400": 3, "over 400": 4}, "percent_of_heat_by_branch": {"1": 20, "2": 21, "3": 19, "4": 5, "5": 4, "6": 3, "7 to 30": 28}, "modes_that_carry_the_most_heat": [{"branch": 3, "at": "q = (1/9, 0, 1/7)", "equivalent_wavevectors": 8, "frequency_cm-1": 46, "speed_km_per_s": 5.3, "lifetime_ps": 5.6, "percent_of_heat": 3.4}, {"branch": 3, "at": "q = (1/9, 0, 0)", "equivalent_wavevectors": 4, "frequency_cm-1": 29, "speed_km_per_s": 4.6, "lifetime_ps": 12, "percent_of_heat": 3.3}, {"branch": 3, "at": "q = (0, 0, 1/7)", "equivalent_wavevectors": 2, "frequency_cm-1": 37, "speed_km_per_s": 5.9, "lifetime_ps": 13, "percent_of_heat": 2.6}, {"branch": 1, "at": "q = (1/9, 0, 0)", "equivalent_wavevectors": 4, "frequency_cm-1": 17, "speed_km_per_s": 2.7, "lifetime_ps": 22, "percent_of_heat": 2.0}, {"branch": 1, "at": "q = (1/9, 0, 1/7)", "equivalent_wavevectors": 8, "frequency_cm-1": 24, "speed_km_per_s": 2.7, "lifetime_ps": 10, "percent_of_heat": 1.6}, {"branch": 2, "at": "q = (1/9, 0, 1/7)", "equivalent_wavevectors": 8, "frequency_cm-1": 25, "speed_km_per_s": 2.8, "lifetime_ps": 9.0, "percent_of_heat": 1.5}, {"branch": 3, "at": "q = (1/9, 1/9, 1/7)", "equivalent_wavevectors": 8, "frequency_cm-1": 55, "speed_km_per_s": 5.0, "lifetime_ps": 3.1, "percent_of_heat": 1.5}, {"branch": 2, "at": "q = (1/9, 0, 0)", "equivalent_wavevectors": 4, "frequency_cm-1": 18, "speed_km_per_s": 2.7, "lifetime_ps": 15, "percent_of_heat": 1.4}], "heat_capacity_weighted_anharmonic_linewidth_percent_of_frequency": 6.1, "that_linewidth_without_four_phonon_scattering_percent": 4.0, "cubic_forces_at_classical_thermal_displacements_percent_of_harmonic": 24, "four_phonon_percent_of_heat_carrying_phonons_scattering": 25, "tunnelling_percent_of_conductivity": 19}, "ground_state": {"method": "r²SCAN", "program": "dft", "energy_above_hull_meV_per_atom": 0, "magnetic_order": "antiferromagnetic"}, "notes_on_the_results": {"notes": ["The conductivity would be 37% higher without four-phonon scattering, and 1% lower in the relaxation-time approximation.", "Our own correction for the longest sound waves, which phono3py's mesh samples poorly, gives 7% of the conductivity.", "The grains' walls are taken to scatter every phonon. The conductivity in grains includes 0.39 W/(m K) of tunnelling, which was calculated again with the walls' scattering added to the modes' widths. The values by axis within one grain include tunnelling.", "Tunnelling isn't calculated again for the mean values without four-phonon scattering and with one isotope of each element, but is held at 0.39 W/(m K).", "By the fitted force constants, the lowest optical mode at Γ is 56 cm⁻¹, with 99% of its kinetic energy on F (55% on F1 and 44% on F2); and the lowest mode of the waves that double the cell, at q = (1/2, 1/2, 0), is 60 cm⁻¹, with 100% of its kinetic energy on F (56% on F1 and 44% on F2). A mode can be low because its atoms are heavy, so these shares needn't show which atom is held most loosely.", "At 300 K its phonons are strongly damped. Heat then also shifts their frequencies, which is left out, and can change the value by a third or more.", "A separate calculation of its harmonic spectrum, by frozen waves, found no imaginary mode at its own wavevectors.", "The remaining notes are on the crystal's structure and ground state.", "Without a U, the gap in r²SCAN of a compound with moments on an open d shell can be several times too narrow."]}, "run_times": {"this_property": ["Drawing of randomly displaced supercells: 2 s on 4 vCPUs (AMD EPYC).", "r²SCAN single point, 48 runs (spin-polarised): from 14 s (60 atoms, 2×2×2 k-mesh) to 80 s (100 atoms, 12 k-points) on 16 vCPUs (AMD EPYC), summing to 30 min.", "PBEsol+U single point, 5 runs (20 atoms, spin-polarised): from 7 s (36 k-points, light settings) to 19 s (150 k-points) on 4 vCPUs (AMD EPYC), summing to 53 s.", "PBEsol+U search for the lowest filling of the orbitals, 2 runs (20 atoms, 8 k-points, spin-polarised, light settings): 4 to 9 s each on 4 vCPUs (AMD EPYC).", "PBEsol+U relaxation (20 atoms, 36 k-points, spin-polarised, 6 steps): 24 s on 4 vCPUs (Intel Xeon).", "PBEsol+U single point with band energies, 2 runs (20 atoms, 150 k-points, spin-polarised): 17 s (bands at 45 k-points) and 26 s (bands at 17 k-points) on 16 vCPUs (Intel Xeon).", "PBEsol+U DFPT permittivity and Born charges with their ground state (20 atoms, 64 k-points, 64-point k-mesh for the field's response in a reduced basis, spin-polarised): 84 s on 16 vCPUs (AMD EPYC).", "phono3py and FourPhonon, phonon Boltzmann transport with three-phonon scattering and randomly sampled four-phonon processes, after a fit of force constants to given forces (10 atoms, 1,134 three-phonon q-points): 4.0 min on 16 vCPUs (AMD EPYC).", "Together these used 9.6 vCPU-hours."]}}